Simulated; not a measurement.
{"material": "amorphous Hf₀.₆Zr₀.₄O₂ on SiGe", "family": "amorphous insulators on silicon, germanium and other cubic channels", "design": {"channel": "SiGe", "host": "Hf", "guest": "Zr", "share": 0.4, "nitrogen": 0}, "what": "one cell of amorphous Hf₀.₆Zr₀.₄O₂", "formula": "Hf20Zr13O66", "method": "Quenched from the melt with the learned potential PET-MAD, which also gave the vibrations, and relaxed with its cell in r²SCAN (our DFT code). The gap with vibrations is from one snapshot, so its difference from the gap at rest is noisy. A gap is at Γ. It passes over one filled level for every 20 anions, and up to as many empty ones that are spread over fewer than ten atoms. The optical permittivity is from r²SCAN in VASP.", "check_against_measurements": {"summary": "This method failed its check, against internal photoemission from one group on 12 channels and photoemission from seven groups on silicon. Between channels, a change in the insulator's conduction edge over the channel's valence edge was 0.68 eV off (root mean square), where 0.5 was allowed and predicting no change gives 0.70. A change of insulator was 0.69 eV off for electrons, against 0.64, and 0.87 for holes, against 0.92. Without silica, both were about twice as far off as predicting no change. Against internal photoemission, the conduction edges of insulators other than silica lay 0.5 eV too low on silicon, on average, and 0.5 eV too high on germanium. Barriers for holes were 0.7 eV too high on average, and Al₂O₃'s and HfO₂'s on silicon 0.9 to 2.3 eV too high. Nine of the alloy channels weren't compared, SiGe among them. The channel's gap, which the barrier for electrons subtracts, is unchecked, as are the density, the permittivity and the bonds.", "properties": {}}, "caveats": ["By our own rule, a cell is partly crystallised if its cations' strongest Bragg peak is over half a perfect crystal's. Glassy ones have 0.15 to 0.4 of it, and some lie between.", "The hybrid's gaps of these glasses can miss those of real films by about 2 eV either way. Silica's is 9.9 eV against a measured 8.9 (Afanas'ev and Stesmans, 2000)."], "quench_ps": 13.8, "partly_crystallised": false, "density_g_cm3": 7.481, "optical_permittivity_zz": 4.237, "gap_ev": {"r2scan": 4.429, "hse06": 5.525, "dielectric_dependent_pbe0": 6.158, "dielectric_dependent_pbe0_with_vibrations": 5.908}, "cations": {"Hf": {"anions_around": 6.25, "median_bond_angstrom": 2.094}, "Zr": {"anions_around": 6.538, "median_bond_angstrom": 2.115}}, "largest_force_left_ev_angstrom": 0.045, "structure_from_learned_potential": {"lattice_angstrom": [[10.911, 0.0, 0.0], [0.0, 10.911, 0.0], [0.0, 0.0, 10.911]], "sites_fractional": [["O", 0.3499, 0.8684, 0.168], ["Zr", 0.4086, 0.0135, 0.0636], ["O", 0.3848, 0.6813, 0.3738], ["O", 0.5078, 0.4469, 0.0053], ["Hf", 0.355, 0.4986, 0.4085], ["Zr", 0.6356, 0.3036, 0.3913], ["O", 0.7485, 0.3587, 0.5438], ["Zr", 0.4894, 0.7853, 0.266], ["O", 0.7181, 0.125, 0.3853], ["O", 0.5798, 0.9562, 0.1584], ["Hf", 0.3484, 0.2629, 0.2233], ["O", 0.4606, 0.1149, 0.843], ["O", 0.2595, 0.0392, 0.9429], ["O", 0.9264, 0.6722, 0.2544], ["O", 0.9115, 0.665, 0.8624], ["Hf", 0.0176, 0.7602, 0.1136], ["Hf", 0.7544, 0.9758, 0.088], ["Hf", 0.8951, 0.0894, 0.3447], ["O", 0.9644, 0.2571, 0.3349], ["Hf", 0.9478, 0.5047, 0.9515], ["O", 0.2025, 0.099, 0.6025], ["O", 0.3449, 0.9378, 0.7111], ["O", 0.2634, 0.3205, 0.3829], ["Hf", 0.7923, 0.769, 0.3339], ["O", 0.1797, 0.5329, 0.3398], ["O", 0.6768, 0.3652, 0.2178], ["O", 0.0378, 0.913, 0.7207], ["O", 0.2853, 0.0881, 0.202], ["O", 0.84, 0.8085, 0.0527], ["O", 0.0711, 0.5827, 0.0723], ["O", 0.8221, 0.1396, 0.1488], ["O", 0.833, 0.9333, 0.2549], ["Hf", 0.2598, 0.5403, 0.1275], ["O", 0.4903, 0.6866, 0.5785], ["O", 0.9594, 0.5061, 0.4322], ["O", 0.0998, 0.149, 0.8241], ["O", 0.4519, 0.2012, 0.0726], ["O", 0.7663, 0.6621, 0.4839], ["O", 0.2315, 0.6884, 0.7137], ["Zr", 0.0828, 0.9798, 0.5421], ["Hf", 0.6063, 0.5279, 0.1336], ["Hf", 0.5559, 0.0395, 0.4384], ["Hf", 0.2782, 0.1217, 0.7703], ["O", 0.6478, 0.6764, 0.2451], ["O", 0.1901, 0.831, 0.4817], ["O", 0.5325, 0.4445, 0.4609], ["Zr", 0.0808, 0.3649, 0.4186], ["O", 0.8981, 0.016, 0.9171], ["Hf", 0.7467, 0.7588, 0.8881], ["Zr", 0.6918, 0.2423, 0.6885], ["O", 0.3364, 0.4819, 0.5955], ["O", 0.9099, 0.0488, 0.5401], ["O", 0.6943, 0.5892, 0.6806], ["O", 0.5719, 0.1827, 0.5561], ["O", 0.3171, 0.3091, 0.8117], ["O", 0.6331, 0.6557, 0.9879], ["O", 0.7889, 0.486, 0.0514], ["Zr", 0.0495, 0.6765, 0.4075], ["Hf", 0.216, 0.9312, 0.2835], ["O", 0.9998, 0.6455, 0.6119], ["O", 0.0967, 0.4724, 0.8327], ["O", 0.8733, 0.4386, 0.7648], ["Hf", 0.6595, 0.7642, 0.5968], ["O", 0.8704, 0.1983, 0.7264], ["O", 0.2878, 0.5892, 0.9535], ["O", 0.4359, 0.8706, 0.9392], ["O", 0.9466, 0.8226, 0.4405], ["Hf", 0.0618, 0.7341, 0.7604], ["Zr", 0.2701, 0.5044, 0.7717], ["O", 0.4227, 0.4498, 0.24], ["O", 0.0625, 0.3479, 0.5997], ["O", 0.1448, 0.7586, 0.2518], ["O", 0.7942, 0.8357, 0.7115], ["O", 0.6862, 0.059, 0.7267], ["Zr", 0.8561, 0.5198, 0.5958], ["O", 0.5409, 0.9233, 0.5964], ["Hf", 0.4873, 0.2957, 0.9126], ["O", 0.5614, 0.3573, 0.7444], ["Zr", 0.4554, 0.6858, 0.9343], ["O", 0.6344, 0.8589, 0.4047], ["O", 0.0923, 0.8079, 0.938], ["O", 0.492, 0.1918, 0.3346], ["O", 0.0768, 0.9475, 0.1298], ["O", 0.4456, 0.562, 0.7928], ["Zr", 0.3617, 0.8231, 0.5672], ["Hf", 0.5329, 0.5077, 0.6402], ["Zr", 0.5346, 0.9536, 0.7882], ["Hf", 0.0116, 0.3052, 0.77], ["O", 0.0815, 0.034, 0.3639], ["Hf", 0.8635, 0.0114, 0.7339], ["O", 0.6741, 0.2469, 0.9254], ["O", 0.5801, 0.7678, 0.7845], ["O", 0.6744, 0.9278, 0.9268], ["O", 0.237, 0.3675, 0.1139], ["O", 0.4398, 0.6519, 0.1263], ["Hf", 0.7837, 0.2948, 0.0581], ["O", 0.9433, 0.3181, 0.9661], ["Zr", 0.0806, 0.992, 0.9529], ["O", 0.3938, 0.9334, 0.4002]]}, "structure_after_r2scan": {"lattice_angstrom": [[10.872, -0.248, -0.246], [-0.248, 10.905, 0.089], [-0.246, 0.089, 10.892]], "sites_fractional": [["O", 0.3435, 0.8693, 0.1655], ["Zr", 0.4094, 0.0118, 0.0609], ["O", 0.3841, 0.6761, 0.3514], ["O", 0.4959, 0.4464, 0.0055], ["Hf", 0.3596, 0.4977, 0.3999], ["Zr", 0.6351, 0.3073, 0.394], ["O", 0.7487, 0.3705, 0.5454], ["Zr", 0.4885, 0.7856, 0.2547], ["O", 0.7177, 0.1298, 0.3775], ["O", 0.5833, 0.9583, 0.1482], ["Hf", 0.3427, 0.2617, 0.2156], ["O", 0.4595, 0.1172, 0.8401], ["O", 0.2591, 0.0298, 0.9354], ["O", 0.9204, 0.6671, 0.2624], ["O", 0.9076, 0.6646, 0.8561], ["Hf", 0.0176, 0.7546, 0.1218], ["Hf", 0.7632, 0.9729, 0.0823], ["Hf", 0.8944, 0.0933, 0.3453], ["O", 0.972, 0.2596, 0.3598], ["Hf", 0.9452, 0.5092, 0.9526], ["O", 0.1875, 0.0981, 0.602], ["O", 0.3466, 0.9442, 0.7047], ["O", 0.2584, 0.3231, 0.3701], ["Hf", 0.7917, 0.7674, 0.3364], ["O", 0.175, 0.5346, 0.3832], ["O", 0.6783, 0.3683, 0.2172], ["O", 0.0413, 0.9064, 0.7331], ["O", 0.2814, 0.0868, 0.196], ["O", 0.8424, 0.8045, 0.0487], ["O", 0.076, 0.58, 0.0791], ["O", 0.8325, 0.1398, 0.1512], ["O", 0.8328, 0.9307, 0.2549], ["Hf", 0.2685, 0.5347, 0.1033], ["O", 0.484, 0.6828, 0.5678], ["O", 0.9585, 0.4982, 0.4574], ["O", 0.0971, 0.1482, 0.8291], ["O", 0.4484, 0.2018, 0.0704], ["O", 0.7569, 0.6613, 0.4871], ["O", 0.2446, 0.6927, 0.706], ["Zr", 0.0724, 0.9635, 0.5405], ["Hf", 0.6084, 0.5303, 0.1264], ["Hf", 0.5573, 0.0408, 0.4363], ["Hf", 0.2725, 0.1197, 0.7666], ["O", 0.6458, 0.6788, 0.2375], ["O", 0.1885, 0.8268, 0.4863], ["O", 0.5333, 0.4437, 0.4609], ["Zr", 0.0929, 0.3677, 0.4494], ["O", 0.899, 0.018, 0.9187], ["Hf", 0.7451, 0.7551, 0.8799], ["Zr", 0.7045, 0.2546, 0.6935], ["O", 0.339, 0.4718, 0.5861], ["O", 0.9048, 0.0375, 0.538], ["O", 0.6912, 0.6012, 0.6922], ["O", 0.5862, 0.1847, 0.5538], ["O", 0.3145, 0.3073, 0.8101], ["O", 0.629, 0.6515, 0.9762], ["O", 0.7897, 0.4908, 0.05], ["Zr", 0.0487, 0.6705, 0.4174], ["Hf", 0.2172, 0.9332, 0.2873], ["O", 0.0001, 0.6552, 0.6208], ["O", 0.0885, 0.4919, 0.833], ["O", 0.8617, 0.4254, 0.7649], ["Hf", 0.6518, 0.7691, 0.5905], ["O", 0.8855, 0.2025, 0.7056], ["O", 0.2834, 0.586, 0.9335], ["O", 0.4378, 0.873, 0.9354], ["O", 0.9466, 0.818, 0.4471], ["Hf", 0.0786, 0.7271, 0.7737], ["Zr", 0.2614, 0.489, 0.7516], ["O", 0.4202, 0.452, 0.2321], ["O", 0.1095, 0.3627, 0.6383], ["O", 0.1408, 0.7583, 0.2644], ["O", 0.7852, 0.8457, 0.709], ["O", 0.694, 0.0717, 0.7386], ["Zr", 0.8495, 0.5323, 0.6059], ["O", 0.5439, 0.9277, 0.5951], ["Hf", 0.4882, 0.2962, 0.9108], ["O", 0.5666, 0.3561, 0.7447], ["Zr", 0.4511, 0.6884, 0.9177], ["O", 0.6338, 0.8591, 0.4025], ["O", 0.0973, 0.7977, 0.9493], ["O", 0.4875, 0.1937, 0.3355], ["O", 0.0744, 0.9415, 0.1302], ["O", 0.4397, 0.5506, 0.7862], ["Zr", 0.3575, 0.8198, 0.5751], ["Hf", 0.5308, 0.5062, 0.6415], ["Zr", 0.5382, 0.9608, 0.7879], ["Hf", 0.0151, 0.3071, 0.7883], ["O", 0.0784, 0.0269, 0.3639], ["Hf", 0.8672, 0.0169, 0.7321], ["O", 0.6747, 0.2501, 0.9378], ["O", 0.5661, 0.7716, 0.7756], ["O", 0.6763, 0.9205, 0.9235], ["O", 0.236, 0.3615, 0.0952], ["O", 0.4387, 0.6563, 0.1093], ["Hf", 0.7857, 0.299, 0.0716], ["O", 0.944, 0.3235, 0.9732], ["Zr", 0.0806, 0.9839, 0.9521], ["O", 0.3908, 0.9332, 0.3994]]}, "run_times": ["r²SCAN and HSE06 on the channel's crystal in our DFT code (8 atoms): 40 s on 16 vCPUs (AMD EPYC).", "melt, quench and vibrations of the glass with PET-MAD, 6 runs (99 atoms): 1,323 to 3,395 s each on 4 vCPUs (AMD EPYC, Intel Xeon).", "r²SCAN relaxation of the glass in our DFT code, 6 runs (99 atoms): 97 to 280 s each on 16 vCPUs (AMD EPYC, Intel Xeon).", "levels of the glass in our DFT code, once with HSE06 and twice with dielectric-dependent PBE0, 6 runs (99 atoms): 339 to 911 s each on 16 vCPUs (AMD EPYC, Intel Xeon).", "melt and quench of the insulator on the channel with PET-MAD, 10 runs (224 atoms): 705 to 1,333 s each on 16 vCPUs (AMD EPYC, Intel Xeon).", "r²SCAN relaxation of the stack in our DFT code, 10 runs (224 atoms): 188 to 501 s each on 16 vCPUs (AMD EPYC, Intel Xeon)."]}